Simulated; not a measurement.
{"formula": "K3CdPu2O9", "space_group": "Cm", "property": "magnetic ordering temperature, exchange couplings and magnons", "method": {"name": "r²SCAN linear response, with a classical Monte Carlo", "program": "The DFT code and UppASD 6.0.2", "known_error": "Our tests had too few crystals with such spins to give its error."}, "notes": ["The spins are turned slightly, with all the electrons free to relax, and the energy is mapped on E = −Σ J e·e over pairs of unit vectors, so a positive J favours parallel spins.", "The response is on a k-mesh of 144 points, with 162 empty bands and a smearing of 0.05 eV.", "The response leaves out the U with which the crystal was relaxed.", "The Curie–Weiss temperature is much rougher than an ordering temperature, and can have the wrong sign where couplings compete.", "An element's sites are numbered as they come in the structure.", "The remaining notes are on the crystal's structure and ground state.", "With spin–orbit coupling a gap in r²SCAN+U is usually too narrow, so it needn't be nearer the real one than the gap without.", "r²SCAN+U can choose the wrong magnetic order, or give one to a crystal that really has none.", "With a U, an order of the f orbitals can distort a crystal far more than it really does."], "caution": "Some of these results are doubtful; see the notes after them.", "structure": {"cell": {"a": 10.375, "b": 5.955, "c": 7.349, "beta": 90.14}, "sites": [["K", "2a", 0, 0, 0], ["K", "2a", 0.3318, 0, 0.3106], ["K", "2a", 0.6661, 0, 0.652], ["Cd", "2a", 0.666, 0, 0.1558], ["Pu", "2a", 0.3327, 0, 0.8209], ["Pu", "2a", 0.9989, 0, 0.4861], ["O", "2a", 0.1737, 0, 0.6589], ["O", "2a", 0.4859, 0, 0.9735], ["O", "2a", 0.8417, 0, 0.3366], ["O", "4b", 0.0793, 0.2349, 0.3352], ["O", "4b", 0.2548, 0.2333, 0.972], ["O", "4b", 0.4154, 0.2463, 0.6597]], "relaxed_in": "r²SCAN+U (U = 1 eV on Pu)", "starting_structure": "a calculated one from the Alexandria database"}, "values": {"curie_temperature_K": null}, "ground_state": {"method": "r²SCAN+U", "program": "dft", "energy_above_hull_meV_per_atom": 59, "magnetic_order": "ferrimagnetic"}, "notes_on_the_results": {"notes": ["Because of the f moments of Pu, none of the figures below is given as a value.", "In this calculation it is an insulator. Its spins are Pu2 2.02 and Pu1 1.02 μB, with what they induce around them. The moment on O3 (0.10 μB) counts as induced, and not as a spin. Spin–orbit coupling is left out, and the functional describes the f moments of Pu badly, so what follows may be far from the truth.", "The chief couplings in meV, each with the first atom's number of such neighbours and how their spins lie: Pu2–Pu1 −7.43 (3 at 4.24 Å, opposed), −0.76 (2 at 5.97 Å, opposed), −0.58 (1 at 6.00 Å, opposed); Pu1–Pu1 −0.48 (2 at 5.96 Å, parallel), −0.36 (4 at 5.98 Å, parallel); Pu2–Pu2 −0.40 (4 at 5.98 Å, parallel).", "All of one atom's couplings add up to: Pu2 +22.7, Pu1 +22.1 meV. In such a sum each counts as positive where it favours this order. The model fades them out between 7 and 14 Å, and each sum is of the faded ones, though the chief couplings are given whole. In the model, parallel spins lie 24 meV per spin above this order, with the structure held.", "In the model this order is stable against every small turn, so no spiral, canting or other order lies lower.", "In a classical Monte Carlo (UppASD) it orders at 48 K, against 87 K in mean field. The Curie–Weiss temperature is −83 K for these classical spins. In a ferrimagnet the Curie–Weiss temperature describes only the susceptibility far above the transition, and says little about the transition itself.", "Magnons, by UppASD's linear spin-wave theory without anisotropy: their band is 41 meV wide, and the stiffness D of ħω = Dq² is 219 meV Å², the geometric mean of three principal values that run from 190 to 250. That is an exchange stiffness A of 0.39 pJ/m.", "In our tests this response put near neighbours' couplings up to about 4 meV too far in favour of the order that it started from. With couplings as weak as these, that can decide whether the order is stable, and raise its temperature and its magnons' energies and speeds.", "With the same couplings, quantum spins that all had one S would have mean-field and Curie–Weiss temperatures (S + 1)/S times as large as these classical ones. But the model's moments differ in size, and if the real spins do too, no such factor holds.", "The remaining notes are on the crystal's structure and ground state.", "The crystal's structure is within 0.1 Å of space group P-3m1.", "The crystal's relaxation began in space group P-3m1 with 15 atoms in the primitive cell, and didn't keep that symmetry.", "The ground state's moments on plutonium are the spins alone, without the orbital moments that spin–orbit coupling brings. The real moments on plutonium, and their order, may be quite different, or they may vanish."]}, "run_times": {"this_property": ["r²SCAN single point (15 atoms, 60 k-points, spin-polarised, light settings): 36 s on 4 vCPUs (Intel Xeon).", "r²SCAN single point with exchange couplings (15 atoms, 144 k-points, spin-polarised): 6.4 min on 16 vCPUs (Intel Xeon).", "UppASD, classical Heisenberg Monte Carlo temperature scan with the model's ground state and spin waves (2 spins and 101 couplings per cell, supercells of some thousands of spins): 21 s on 16 vCPUs (AMD EPYC).", "Together these used 1.8 vCPU-hours."]}}